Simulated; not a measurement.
{"formula": "Y2Fe12P7", "space_group": "P-6", "property": "Bader charges", "method": {"name": "r²SCAN, with Bader's analysis of the density", "program": "our DFT code", "known_error": "In our tests on over 100 crystals, our DFT code's and VASP's mean charges of an element differed by 0.01 e in the median, and by about 0.3 e at most, in perchlorates, where our DFT code's match a calculation with all the electrons."}, "notes": ["Sites are numbered by element in the order of the structure's list, and are given only where an element's atoms differ by 0.05 e or more.", "A range is over the atoms of one site, which the magnetic order or its distortion makes unlike.", "A Bader charge is not an oxidation state: in a salt it's usually smaller, and in an alloy it also counts how the atoms share the space.", "Our own script averages the atoms' charges, and gives any maximum of the density on a bond between two like atoms of a non-metal or metalloid to those atoms.", "Electrons between the atoms, as in an electride, count as an atom's unless the density has a maximum there.", "The remaining notes are on the crystal's structure and ground state.", "r²SCAN puts the magnetic metals Cr, Fe and Co too low in energy beside many of their compounds, so one that has been made can seem unstable, most of all where that element is among its competing phases.", "r²SCAN can give a metal moments that are too large, or that the real one lacks, and can choose the wrong order."], "caution": "The crystal's structure or ground state is in some doubt; see the notes after the results.", "structure": {"cell": {"a": 9.298, "c": 3.539}, "sites": [["Y", "1a", 0, 0, 0], ["Y", "1d", "1/3", "2/3", 0.5], ["Fe", "3j", 0.0963, 0.3822, 0], ["Fe", "3j", 0.397, 0.2251, 0], ["Fe", "3k", 0.0597, 0.7696, 0.5], ["Fe", "3k", 0.5415, 0.1157, 0.5], ["P", "1e", "2/3", "1/3", 0], ["P", "3j", 0.0743, 0.6188, 0], ["P", "3k", 0.2661, 0.0573, 0.5]], "relaxed_in": "r²SCAN", "starting_structure": "a calculated one from the Alexandria database"}, "values": {"mean_charges_e": {"Y": 1.67, "Fe": 0.35, "P": -1.08}, "charges_of_unlike_sites_e": {"Fe1": {"from": 0.25, "to": 0.31}, "Fe2": {"from": 0.17, "to": 0.24}, "Fe3": {"from": 0.24, "to": 0.29}, "Fe4": {"from": 0.63, "to": 0.68}, "P1": -0.84, "P2": -1.12, "P3": {"from": -1.16, "to": -1.08}}, "mean_basin_volumes_Å3": {"Y": 13.4, "Fe": 10.7, "P": 15.7}}, "ground_state": {"method": "r²SCAN", "program": "our DFT code", "energy_above_hull_meV_per_atom": 39, "magnetic_order": "antiferromagnetic"}, "notes_on_the_results": {"notes": ["The remaining notes are on the crystal's structure and ground state.", "A non-collinear magnetic order, of which none was calculated, is likely to be lower.", "In its magnetic order, a distortion strains the crystal by up to 0.5% and shifts atoms by up to 0.05 Å, which is averaged out in the structure that is given."]}, "run_times": {"this_property": ["Our DFT code, r²SCAN single point with Bader charges (42 atoms, 168 k-points, spin-polarised): 8.9 min on 16 vCPUs (AMD EPYC)."]}}